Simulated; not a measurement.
{"step": "SiClF2* → SiClF* + F*", "face": "NiSi(111)", "about": "Part of a network of reactions for the thermal atomic layer deposition of NiSi on itself. The slab was cut from the crystal at rev-vdW-DF2's lattice (a = 5.156, b = 3.364, c = 5.600 Å), and is 8.2 Å thick, with its lowest 57% of atoms held and Ni and Si outermost. In rev-vdW-DF2 it had the lowest surface energy, by only 1 to 3%, of 39 endings of 9 low-index faces that aren't polar, each in its smallest cell, at chemical potentials midway between those of the film's equilibria with its two neighbouring solids. In rev-vdW-DF2's tests of this slab with Cl, CO and an adatom, a finer k-mesh than the energies' moved an energy of adsorption by up to 0.01 eV (0.8%), a wider cell (where the site was the same) by 0.009 eV (0.7%), and more held layers by 0.03 eV (2.3%), where the percentages are of those energies' mean size.", "method": "Plane-wave PAW DFT in our DFT code. rev-vdW-DF2 made the structures and vibrations, from starts that learned potentials proposed, and r²SCAN+rVV10, optB88-vdW and RPBE are single points on those structures. optB88-vdW is close kin to rev-vdW-DF2, so their agreement shows little, and RPBE has no dispersion, so it binds large fragments too weakly. A star marks what is adsorbed. Each fragment is alone in its cell on a clean face, where a film that grows is crowded and rough. Energies are electronic, with no zero-point energy unless they say so. The slab is Ni42Si48, with its lowest 51 atoms held, in a cell of 1.16 nm² by 25 Å, with a dipole correction. Its k-mesh is 2×2 shifted for structures and 3×3 shifted for energies, which are extrapolated from a Gaussian smearing of 0.2 eV. Each energy had a search for lower electronic states. rev-vdW-DF2's also tested for a magnet, and the other methods have spin only where it found one. Wavenumbers are with the slab held still, so by the reduced mass the stretch of a bond to one of its atoms is too low, by up to about half where that atom is much the lighter. Reactants and products are each at their lowest found, and apart, from runs that aren't among those timed here. Atoms count as bonded within 1.22 times the sum of their covalent radii plus 0.1 Å, and hollows of different stacking aren't told apart.", "search": "The learned potential PET-MAD began 18 scans and 40 guesses with the bonds half made, and refined the lowest, which it also tried at 24 other places. Another learned potential climbed from 32 copies of the lowest tops. DFT tried 3 of the lowest paths, and a lower one may exist. Moves between sites and conformers are taken to be faster than the step. One calculator jumped between all these structures, which is the likely cause of any warning on its trajectory's energy.", "known_errors": ["Against 15 barriers of small molecules on Ru, Rh, Ir and NiAl, derived from measurements (three are those of functionals that match molecular beams, one of them RPBE), the mean absolute error was 0.41 eV (46% of the mean size) in rev-vdW-DF2, 0.50 (55%) in r²SCAN+rVV10, 0.35 (39%) in optB88-vdW and 0.16 (18%) in RPBE. On average rev-vdW-DF2 put the 7 from the gas 0.56 eV (77%) too low, the 5 splittings on the surface 0.29 eV (31%) too low and the 3 recombinations 0.28 eV (22%) too high. In rev-vdW-DF2, 29 differences between them of over 0.2 eV (0.87 on average) were 58% off, and 86% had the right sign. So rev-vdW-DF2 missed our pass mark (0.2 eV and 25%, with differences under 50% off and 85% right in sign). RPBE met it. Trends between faces are barely tested. No measured case had a halogen, a precursor or a large ligand, or was on Mo or a silicide.", "A random 162 steps were searched again on PET-MAD alone, about three times as hard and from another seed. In rev-vdW-DF2 its top was over 0.1 eV lower (about 14% of a typical barrier) in 24, and that much higher in 11. Only 10 of the lower ones were converged saddles that lead to the products, and those were at most 0.5 eV lower.", "As a test of the program alone, VASP made r²SCAN+rVV10 single points on the same structures for 1099 steps of smaller fragments without spin. Its barriers differed from our DFT code's by a mean 0.004 eV (0.6% of their mean size), and by at most 0.03."], "outcome": "The top is a saddle that was converged on DFT's forces, with a negative curvature along its mode. DFT relaxations from its two sides gave the structures before and after it. Those could stop at 0.05 eV/Å, so either may be a shelf and no true minimum.", "top_above_the_reactants_eV": {"rev-vdW-DF2": 0.65, "r²SCAN+rVV10": 0.65, "optB88-vdW": 0.72, "RPBE": 0.85, "range": "0.20 eV, 28% of their mean size (0.07 eV without RPBE)"}, "reaction_energy_eV": {"rev-vdW-DF2": -0.36, "r²SCAN+rVV10": -0.43, "optB88-vdW": -0.32, "RPBE": -0.32, "range": "0.11 eV, 31% of their mean size (0.11 eV without RPBE)", "signs": "agree"}, "rates": {"about": "By transition-state theory, at kT/h over the highest in free energy of the top and the two sides, with no tunnelling, diffusion or count of equivalent paths. Where two fragments meet, a constant is per site, and is to be multiplied by both coverages. The adsorbate's atoms vibrate harmonically on a rigid slab, with imaginary modes and those under 50 cm⁻¹ raised to that, which understates the entropy of what is loosely bound.", "°C": [200, 300, 400], "forward": {"rev-vdW-DF2_zero_point_change_to_the_top_eV": -0.04, "rev-vdW-DF2_prefactor_over_the_top_at_300_°C_per_s": "2.3e+12", "log10_rate_constant_per_s": {"rev-vdW-DF2": [5.9, 7.0, 7.9], "r²SCAN+rVV10": [5.9, 7.0, 7.8], "optB88-vdW": [5.0, 6.4, 7.3], "RPBE": [3.7, 5.2, 6.3], "range": [2.2, 1.8, 1.6], "range_without_RPBE": [0.9, 0.6, 0.6]}}, "backward": {"rev-vdW-DF2_zero_point_change_to_the_top_eV": -0.02, "rev-vdW-DF2_prefactor_over_the_top_at_300_°C_per_s": "3.7e+12", "log10_rate_constant_per_s": {"rev-vdW-DF2": [2.0, 3.9, 5.2], "r²SCAN+rVV10": [1.3, 3.3, 4.7], "optB88-vdW": [1.6, 3.6, 4.9], "RPBE": [0.3, 2.5, 4.0], "range": [1.7, 1.4, 1.2], "range_without_RPBE": [0.7, 0.6, 0.5]}}}, "in_rev-vdW-DF2": {"apart": {"SiClF2*": "Si to 1 Si", "F*": "F to 1 Si", "SiClF*": "Si to 2 Si"}, "along_the_path": {"before": {"eV_against_the_top_on_the_structures_mesh": -0.58, "parting_F1–Si2_Å": 1.6, "bonded": "Si to 1 Ni and 1 Si; Cl to 1 Si"}, "top": {"eV_against_the_top_on_the_structures_mesh": 0.0, "parting_F1–Si2_Å": 2.15, "bonded": "F to 1 Si; Si to 1 Ni and 1 Si"}, "after": {"eV_against_the_top_on_the_structures_mesh": -0.47, "parting_F1–Si2_Å": 3.48, "bonded": "F to 1 Si; Si to 1 Ni and 1 Si"}}, "at_the_top": {"bonds_to_the_slab_Å": {"F1–Si(s)": [1.74], "Si2–Ni(s)": [2.21], "Si2–Si(s)": [2.74]}, "own_bonds_Å": {"F1–Si2": 2.15, "Si2–F3": 1.6, "Si2–Cl4": 2.08}, "bader_charge_e": -0.56, "bader_charges_e": {"F1": -0.89, "Si2": 1.89, "F3": -0.84, "Cl4": -0.72}, "work_function_eV": {"clean": 4.92, "with_it": 5.15}, "d_band_centre_of_the_bonded_atoms_when_clean_eV": -2.02, "largest_move_of_a_slab_atom_Å": 0.36, "wavenumbers_cm-1": "117i 51 77 109 118 166 199 205 277 436 510 839", "structure_Å": "F1 0.00 0.00 1.45; Si2 -2.07 0.51 1.68; F3 -2.20 -0.58 2.85; Cl4 -1.48 2.21 2.70; Si(s) 0.88 -0.18 -0.04; Si(s) -2.27 -1.36 -0.32; Ni(s) -3.49 0.63 -0.02"}}, "run_times": ["a search for a fragment's poses with the learned potential PET-MAD (94 atoms): 602 s on 16 vCPUs (AMD EPYC).", "a search for a step's saddles with the learned potential PET-MAD (94 atoms): 1,895 s on 16 vCPUs (AMD EPYC).", "rev-vdW-DF2 search for a saddle and its ends in our DFT code, with the learned potential PET-MAD choosing the steps (94 atoms): 1,266 s on 16 vCPUs (AMD EPYC).", "rev-vdW-DF2 relaxation of a slab in our DFT code (90 atoms): 40 s on 16 vCPUs (AMD EPYC).", "rev-vdW-DF2 single point on a slab in our DFT code, with a search for lower electronic states, 3 runs (90 to 94 atoms): 27 to 473 s each on 16 vCPUs (AMD EPYC).", "r²SCAN+rVV10 single point on a slab in our DFT code, with a search for lower electronic states, 2 runs (90 to 94 atoms): 126 to 231 s each on 16 vCPUs (AMD EPYC).", "optB88-vdW single point on a slab in our DFT code, with a search for lower electronic states, 2 runs (90 to 94 atoms): 44 to 75 s each on 16 vCPUs (AMD EPYC).", "RPBE single point on a slab in our DFT code, with a search for lower electronic states, 2 runs (90 to 94 atoms): 29 to 79 s each on 16 vCPUs (AMD EPYC).", "searches for saddles and their ends with a learned potential, and not DFT (94 atoms): 20 s on one shared H100.", "rev-vdW-DF2 force constants of an adsorbate by finite differences in our DFT code (94 atoms): 537 s on 16 vCPUs (AMD EPYC)."]}